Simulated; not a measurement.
{"formula": "Hf2ZrNbN", "space_group": "P4/mmm", "property": "Bader charges", "method": {"name": "r²SCAN, with Bader's analysis of the density", "program": "our DFT code", "known_error": "In our tests on over 100 crystals, our DFT code's and VASP's mean charges of an element differed by 0.01 e in the median, and by about 0.3 e at most, in perchlorates, where our DFT code's match a calculation with all the electrons."}, "notes": ["A Bader charge is not an oxidation state: in a salt it's usually smaller, and in an alloy it also counts how the atoms share the space.", "Our own script averages the atoms' charges, and gives any maximum of the density on a bond between two like atoms of a non-metal or metalloid to those atoms.", "Electrons between the atoms, as in an electride, count as an atom's unless the density has a maximum there.", "The values leave out spin–orbit coupling."], "structure": {"cell": {"a": 4.425, "c": 4.541}, "sites": [["Hf", "2e", 0, 0.5, 0.5], ["Zr", "1a", 0, 0, 0], ["Nb", "1c", 0.5, 0.5, 0], ["N", "1b", 0, 0, 0.5]], "relaxed_in": "r²SCAN", "starting_structure": "a calculated one from the Alexandria database"}, "values": {"mean_charges_e": {"Hf": 1.0, "Zr": 1.14, "Nb": -1.09, "N": -2.04}, "mean_basin_volumes_Å3": {"Hf": 17.1, "Zr": 16.1, "Nb": 26.9, "N": 11.7}}, "ground_state": {"method": "r²SCAN", "program": "our DFT code", "energy_above_hull_meV_per_atom": 72, "magnetic_order": "none"}, "run_times": {"this_property": ["Our DFT code, r²SCAN single point with Bader charges (5 atoms, 972 k-points): 19 s on 4 vCPUs (Intel Xeon)."]}}